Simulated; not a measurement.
{"formula": "Sc7Pt2Te2", "space_group": "Imm2", "property": "orbital make-up of the electronic states", "method": {"name": "r²SCAN, with Löwdin's projections of the states", "program": "our DFT code", "known_error": "In our tests on 61 crystals, our DFT code and VASP agreed within 0.05 eV on a centre and 1 point on a share nine times in ten, but another choice of orbitals often changes a share by 10 to 60% of itself, and typically moves a centre by 0.1 eV, or by 0.3 for an early metal's d and 0.7 for a metal's p."}, "notes": ["Our DFT code projects the states on free atoms' orbitals, made orthogonal by Löwdin's method, and our own script averages over energy, so counts and shares are approximate.", "The values leave out spin–orbit coupling."], "caution": "The crystal's structure or ground state is in some doubt; see the notes after the results.", "values": {"filled_shells": null, "shares_at_the_fermi_level_percent": null}, "structure": {"cell": {"a": 3.786, "b": 14.483, "c": 9.014}, "sites": [["Sc", "2a", 0, 0, 0], ["Sc", "4d", 0, 0.1306, 0.4139], ["Sc", "4d", 0, 0.3144, 0.6281], ["Sc", "4d", 0, 0.3568, 0.2691], ["Pt", "4d", 0, 0.2363, 0.9332], ["Te", "2a", 0, 0, 0.6623], ["Te", "2b", 0, 0.5, 0.7603]], "relaxed_in": "r²SCAN", "starting_structure": "a calculated one, made by putting other elements into a structure from the Materials Project or the Crystallography Open Database and relaxing it with the learned potential PET-OMat"}, "ground_state": {"method": "r²SCAN", "program": "our DFT code", "energy_above_hull_meV_per_atom": 3, "magnetic_order": "ferromagnetic", "kind_of_order_is_decided_in_this_method": false}, "notes_on_the_results": {"notes": ["A run for this analysis departs from the ground state's: a moment differs by 0.21 μB. So one of the two isn't converged, or they are in different states. For that reason its figures, which follow, don't count as the crystal's values. Filled states per atom, of the shells that this analysis covers, with their centre, and in brackets their mean energies around the 10% and the 90% mark: Sc 3d, 1.9 electrons at −1.86 eV (−4.74 to −0.20); Pt 5d, 8.9 electrons at −3.88 eV (−4.46 to −3.37); Te 5s, 1.7 electrons at −12.61 eV (−13.11 to −10.68); Te 5p, 4.6 electrons at −4.33 eV (−5.71 to −2.42). Energies are from the Fermi level, and states are counted down to −12 eV, or −17 for Sc 3d, Te 5s and Te 5p. A shell may have gaps between its marks, and a little weight in a distant band can pull either one far out. The d shell of Sc is wide enough to take in part of its neighbours' states, so its count can be too high.", "A run for this analysis departs from the ground state's: a moment differs by 0.21 μB. So one of the two isn't converged, or they are in different states. For that reason its figures, which follow, don't count as the crystal's values. States at the Fermi level, per eV and per atom of each element: Sc 3d 0.953, Pt 5d 0.119, Te 5s 0.007 and Te 5p 0.032. So the states there are 81% Sc 3d, 3% Pt 5d, 1% Te 5p and 15% in other orbitals. The d shell of Sc is wide enough to take in part of its neighbours' states, so its share can be too high. All the states, of both spins, per eV and atom: 0.744 at the Fermi level. Below it they average 0.738 over 0.3 eV and 0.686 over 1.5 eV, and above it 0.711 and 0.971. Within 1.5 eV of the Fermi level, and averaged over about 0.1 eV, that density is highest (1.21) at +0.95 eV. It is lowest (0.41) at the lower end of that range.", "The remaining notes are on the crystal's structure and ground state.", "The magnetic order is undecided, since a rougher run with opposed spins, which are slight within the atomic spheres, ended near or below parallel spins and wasn't followed up. DFT often gives a metal weak moments that the real one lacks, so this one's may not be real."]}, "run_times": {"this_property": ["Our DFT code, r²SCAN single point with density of states, 2 runs (11 atoms, 19×19×19 k-mesh for the density of states, spin-polarised): 7.0 min (10×10×10 k-mesh) and 18 min (15×15×15 k-mesh) on 16 vCPUs (AMD EPYC)."]}}